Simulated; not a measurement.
{"formula": "BaV2O6·H2O", "space_group": "P2_12_12_1", "property": "the elastic constants, and the bulk, shear and Young's moduli", "method": {"name": "small strains, starting from the crystal as relaxed in r²SCAN+D4", "program": "our DFT code", "run_in": "r²SCAN+D4", "as_run": ["Our DFT code strained the relaxed crystal, in r²SCAN+D4."], "by_quantity": ["bulk modulus: r²SCAN+D4, Hill's mean"], "in_general": "The cell is strained slightly along each independent direction, its atoms are relaxed, and the elastic constants are read from the stresses, in the ground state's own method and magnetic order. The moduli are Hill's means for a dense polycrystal at 0 K. They say how a perfect crystal gives at first, and nothing of when it yields or breaks. Our DFT code, VASP or ABINIT gives the forces and stresses, and our own scripts fit the constants to them. Outside our DFT code they also relax the atoms, and they correct VASP's stress for its cutoff."}, "notes": ["Our DFT code strained the relaxed crystal, in r²SCAN+D4."], "values": {"bulk_modulus_in_GPa": 35, "shear_modulus_in_GPa": 18, "Young's_modulus_in_GPa": 46}, "structure": {"cell": {"a": 7.366, "b": 8.985, "c": 9.652}, "sites": [["Ba", "4a", 0.2387, 0.1024, 0.4756], ["V", "4a", 0.034, 0.7695, 0.6765], ["V", "4a", 0.2258, 0.4949, 0.4941], ["O", "4a", 0.0076, 0.2384, 0.6588], ["O", "4a", 0.0559, 0.593, 0.5915], ["O", "4a", 0.1099, 0.3798, 0.3939], ["O", "4a", 0.1119, 0.8574, 0.3298], ["O", "4a", 0.1391, 0.6053, 0.0911], ["O", "4a", 0.1498, 0.3754, 0.8931], ["O", "4a", 0.2203, 0.8691, 0.6709], ["H", "4a", 0.0156, 0.8704, 0.2611], ["H", "4a", 0.1518, 0.7555, 0.32]], "relaxed_in": "r²SCAN+D4", "starting_structure": "one from the Crystallography Open Database (Avtamonova et al., Izvestiya Akademii Nauk SSSR, Neorganicheskie Materialy, 1988), to which we added H by geometry"}, "notes_on_the_results": {"notes": ["Elastic constants in GPa (atoms relaxed under strains of about 1%, x along a and y in the plane of a and b): C₁₁ = 62.3, C₁₂ = 31.6, C₁₃ = 25.1, C₂₂ = 82.3, C₂₃ = 27.3, C₃₃ = 32.5, C₄₄ = 17.7, C₅₅ = 22.2, C₆₆ = 27.8.", "A polycrystal, by Hill's mean: bulk modulus 34.7 GPa, shear modulus 18.1 GPa, Young's modulus 46.2 GPa, Poisson's ratio 0.28.", "A scan of these strained cells with the program dftd4 found no sharp step in D4."]}, "run_times": {"this_calculation": ["Our DFT code, r²SCAN+D4 relaxation in a fixed cell for the elastic constants, 7 runs (48 atoms, 36 k-points): from 51 s (5 steps) to 1.9 min (7 steps) on 16 vCPUs, summing to 11 min.", "dftd4, D4 dispersion coefficients under strain (48 atoms): 2 s on 4 vCPUs (Intel Xeon).", "Together these used 2.8 vCPU-hours."]}}